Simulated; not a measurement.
{"formula": "As2S3", "space_group": "P-1", "property": "band gap", "method": {"name": "HSE06, without phonons or spin–orbit coupling, but for the values that name the coupling", "program": "dft", "known_error": "In our tests on 150 semiconductors to which it gave 1 to 4 eV, HSE06 missed the measured gap by 0.3 eV on average, and was up to about 1 eV too narrow in ionic ones."}, "notes": ["HSE06's band edges were sought on its k-mesh, at points where the ground state's bands lie at or near their edges, and where its own levels pointed to a narrower gap. So a place that symmetry doesn't fix is usually taken from those bands, and is only rough.", "Coordinates of k are in the reciprocal axes of the conventional cell.", "The remaining notes are on the crystal's structure and ground state.", "A real form can lie above another if it is made at high pressure or temperature. DFT can also misrank two forms, as r²SCAN puts rutile above anatase, and hcp Co above bcc."], "values": {"band_gap_eV": 2.64, "gap_type": "indirect", "valence_top_at": "Γ", "conduction_bottom_at": "near k = (−0.36, 0.4, 0.02)", "least_direct_gap_eV": 2.9, "least_direct_gap_at": "near k = (0.21, −0.12, 0)", "band_gap_with_spin_orbit_eV": 2.64}, "measured": ["Measured on As2S3 (amorphous): optical gap 2.4 eV (optical absorption and photoconductivity).", "Measured on As2S3 (amorphous): optical gap 2.4 eV (Tauc gap, bulk glass, approximate).", "Measured on As2S3 (amorphous): optical gap 2.3 eV (approximate one-photon absorption edge).", "Measured on As2S3 (phase not stated): smallest direct gap 2.8 eV (single crystal, absorption).", "Measured on As2S3 (phase not stated): smallest direct gap 2.9 eV (single crystal, optical absorption and reflectivity)."], "structure": {"cell": {"a": 5.759, "b": 8.808, "c": 10.269, "alpha": 77.9, "beta": 76.13, "gamma": 89.86}, "sites": [["As", "2i", 0.0647, 0.137, 0.3317], ["As", "2i", 0.1882, 0.8271, 0.1626], ["As", "2i", 0.3763, 0.6763, 0.834], ["As", "2i", 0.3914, 0.3616, 0.6722], ["S", "2i", 0.0546, 0.2759, 0.6262], ["S", "2i", 0.0987, 0.0803, 0.1213], ["S", "2i", 0.2473, 0.4235, 0.8809], ["S", "2i", 0.2427, 0.3802, 0.2521], ["S", "2i", 0.3112, 0.776, 0.6228], ["S", "2i", 0.4986, 0.1182, 0.7555]], "relaxed_in": "r²SCAN+rVV10", "starting_structure": "a measured one from the Crystallography Open Database"}, "ground_state": {"method": "r²SCAN+rVV10", "program": "dft", "energy_above_hull_meV_per_atom": 6, "band_gap_eV": 2.03, "magnetic_order": "none"}, "notes_on_the_results": {"notes": ["Spin–orbit coupling doesn't change the gap in r²SCAN on this structure, and so is taken not to change HSE06's.", "The remaining notes are on the crystal's structure and ground state.", "The crystal lies 6 meV per atom above another structure of this formula, a measured one (COD 9008211) in space group P2_1/c."]}, "run_times": {"this_property": ["HSE06 single point with band energies (20 atoms, 24 k-points, bands at 4 k-points): 3.9 min on 32 vCPUs (AMD EPYC).", "r²SCAN single point (20 atoms, 24 k-points): 13 s on 4 vCPUs (AMD EPYC).", "r²SCAN single point (20 atoms, 84 k-points): 13 s on 16 vCPUs (AMD EPYC).", "r²SCAN single point with band energies, 3 runs (20 atoms, 24 k-points): from 8 s (bands at 37 k-points) to 22 s (bands at 85 k-points) on 16 vCPUs (AMD EPYC), summing to 41 s.", "r²SCAN+SOC single point with band energies (20 atoms, 24 k-points, with a search for the band edges): 20 min on 16 vCPUs (AMD EPYC).", "Together these used 7.5 vCPU-hours.", "Of these, the runs added for a study of the band edges with spin–orbit coupling used 5.5 vCPU-hours."]}}